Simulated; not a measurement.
{"series": "Responses to fields and strains: Hf0.5Zr0.5O2 with 2n Al on cation sites and n anion vacancies, in a cell of 32 formula units, as a (001) film at 0% strain", "what_changes": "the number n", "about": "These values are gathered from the members' own records, and the series may have further members that aren't given here. A pair of members is compared in the methods that have both. The methods disagree on it if two put it in opposite orders, each by more than any stated margin, and it's otherwise too close to tell if one is within that margin. Signs are counted likewise. A percentage is null where the mean size is within the margin. Agreement between methods doesn't show that they're right.", "quantities": [{"quantity": "the polar phase's static permittivity normal to the film", "methods_and_checks": ["DFT, for one domain at 0 K, from structures that the learned potential PET-MAD proposed. Each functional has its own relaxations. Against measurements, the static permittivity of stress-free cells in r²SCAN+rVV10 had errors of −31 to +145% (8 values) in HfO2 and its alloys and −11 to +27% (6 values) in ZrO2 and its alloys."], "members": [{"member": "n = 0 (Hf16Zr16O64)", "r²SCAN+rVV10": 23.8, "r²SCAN": 24.6, "PBEsol": 24.6, "LDA": 23.0}, {"member": "n = 1 (Hf15Zr15Al2O63)", "r²SCAN+rVV10": 30.1, "r²SCAN": 30.1, "PBEsol": 31.4, "LDA": 28.6}, {"member": "n = 2 (Hf14Zr14Al4O62)", "note": "In PBEsol the polar cell lies 25% of the way from the pure phase to the tetragonal phase, so its piezoelectric constants can be far from an undistorted one's. Of two searches for the stress-free polar phase, before any neutral vacancy was added, the less distorted cell was kept, which lay 25% of the way to another phase or variant. The other, at 27%, was 28 meV per formula unit lower in r²SCAN+rVV10. The polar phase's ions don't respond linearly to fields of ±1 MV/cm in r²SCAN+rVV10, so its linear values may hold only for much smaller ones. The polar phase's ions don't respond linearly to strains of ±0.5% in r²SCAN+rVV10, so its linear values may hold only for much smaller ones.", "r²SCAN+rVV10": 63.1, "PBEsol": 99.3}], "agreement": {"margin": 0.6, "all methods": {"on_each_member's_sign": {"agree": 3, "disagree": 0}, "on_each_pair's_order": {"agree": 3, "disagree": 0}}, "PBEsol against r²SCAN+rVV10": {"on_each_member's_sign": {"agree": 3, "disagree": 0}, "on_each_pair's_order": {"agree": 3, "disagree": 0}, "mean_difference": 12.8, "mean_absolute_difference_as_percent_of_the_mean_size": 32.7, "mean_absolute_difference_in_changes_between_members_as_percent_of_their_mean_size": 90.1}, "r²SCAN against r²SCAN+rVV10": {"on_each_member's_sign": {"agree": 2, "disagree": 0}, "on_each_pair's_order": {"agree": 1, "disagree": 0}, "mean_difference": 0.4, "mean_absolute_difference_as_percent_of_the_mean_size": 1.5, "mean_absolute_difference_in_changes_between_members_as_percent_of_their_mean_size": 12.7}, "LDA against r²SCAN+rVV10": {"on_each_member's_sign": {"agree": 2, "disagree": 0}, "on_each_pair's_order": {"agree": 1, "disagree": 0}, "mean_difference": -1.15, "mean_absolute_difference_as_percent_of_the_mean_size": 4.3, "mean_absolute_difference_in_changes_between_members_as_percent_of_their_mean_size": 11.1}}}, {"quantity": "the polar phase's e33, in C/m²", "methods_and_checks": ["DFT, for one domain at 0 K, from structures that the learned potential PET-MAD proposed. Each functional has its own relaxations. Signs are for an axis along the polarisation, as counted from the fluorite structure. This quantity wasn't checked against measurements in HfO2 or ZrO2."], "members": [{"member": "n = 0 (Hf16Zr16O64)", "r²SCAN+rVV10": -1.52, "r²SCAN": -1.38, "PBEsol": -1.44, "LDA": -1.61}, {"member": "n = 1 (Hf15Zr15Al2O63)", "r²SCAN+rVV10": -1.37, "r²SCAN": -1.13, "PBEsol": -1.38, "LDA": -1.29}, {"member": "n = 2 (Hf14Zr14Al4O62)", "note": "In PBEsol the polar cell lies 25% of the way from the pure phase to the tetragonal phase, so its piezoelectric constants can be far from an undistorted one's. Of two searches for the stress-free polar phase, before any neutral vacancy was added, the less distorted cell was kept, which lay 25% of the way to another phase or variant. The other, at 27%, was 28 meV per formula unit lower in r²SCAN+rVV10. The polar phase's ions don't respond linearly to fields of ±1 MV/cm in r²SCAN+rVV10, so its linear values may hold only for much smaller ones. The polar phase's ions don't respond linearly to strains of ±0.5% in r²SCAN+rVV10, so its linear values may hold only for much smaller ones.", "PBEsol": -7.35}]}, {"quantity": "the polar phase's d33 with its plane clamped, in pm/V", "methods_and_checks": ["DFT, for one domain at 0 K, from structures that the learned potential PET-MAD proposed. Each functional has its own relaxations. Signs are for an axis along the polarisation, as counted from the fluorite structure. This quantity wasn't checked against measurements in HfO2 or ZrO2."], "members": [{"member": "n = 0 (Hf16Zr16O64)", "r²SCAN+rVV10": -3.88, "r²SCAN": -3.49, "PBEsol": -3.83, "LDA": -4.16}, {"member": "n = 1 (Hf15Zr15Al2O63)", "r²SCAN+rVV10": -3.72, "r²SCAN": -2.92, "PBEsol": -4.08, "LDA": -3.29}, {"member": "n = 2 (Hf14Zr14Al4O62)", "note": "In PBEsol the polar cell lies 25% of the way from the pure phase to the tetragonal phase, so its piezoelectric constants can be far from an undistorted one's. Of two searches for the stress-free polar phase, before any neutral vacancy was added, the less distorted cell was kept, which lay 25% of the way to another phase or variant. The other, at 27%, was 28 meV per formula unit lower in r²SCAN+rVV10. The polar phase's ions don't respond linearly to fields of ±1 MV/cm in r²SCAN+rVV10, so its linear values may hold only for much smaller ones. The polar phase's ions don't respond linearly to strains of ±0.5% in r²SCAN+rVV10, so its linear values may hold only for much smaller ones.", "PBEsol": -34.49}]}, {"quantity": "the tetragonal phase's static permittivity normal to the film, with its fourfold axis in the film's plane", "methods_and_checks": ["DFT, for one domain at 0 K, from structures that the learned potential PET-MAD proposed. Each functional has its own relaxations. Against measurements, the static permittivity of stress-free cells in r²SCAN+rVV10 had errors of −31 to +145% (8 values) in HfO2 and its alloys and −11 to +27% (6 values) in ZrO2 and its alloys."], "members": [{"member": "n = 0 (Hf16Zr16O64)", "r²SCAN+rVV10": 91.2, "r²SCAN": 117.8, "PBEsol": 100.1, "LDA": 71.7}, {"member": "n = 1 (Hf15Zr15Al2O63)", "note": "In every method the tetragonal cell has distorted with the cell's own period, and only 42 to 76% of the Hf and Zr that could have eight bonds keep them. That can halve its permittivity. The tetragonal phase's atoms moved further after its cell was relaxed, which leaves a stress of 0.5 GPa in r²SCAN+rVV10.", "r²SCAN+rVV10": 49.9, "r²SCAN": 33.8, "PBEsol": 33.1, "LDA": 50.6}, {"member": "n = 2 (Hf14Zr14Al4O62)", "note": "In every method the tetragonal cell has distorted with the cell's own period, and only 38% of the Hf and Zr that could have eight bonds keep them. That can halve its permittivity.", "r²SCAN+rVV10": 28.6, "PBEsol": 31.0}], "agreement": {"margin": 0.7, "all methods": {"on_each_member's_sign": {"agree": 3, "disagree": 0}, "on_each_pair's_order": {"agree": 3, "disagree": 0}}, "PBEsol against r²SCAN+rVV10": {"on_each_member's_sign": {"agree": 3, "disagree": 0}, "on_each_pair's_order": {"agree": 3, "disagree": 0}, "mean_difference": -1.83, "mean_absolute_difference_as_percent_of_the_mean_size": 16.6, "mean_absolute_difference_in_changes_between_members_as_percent_of_their_mean_size": 41.1}, "r²SCAN against r²SCAN+rVV10": {"on_each_member's_sign": {"agree": 2, "disagree": 0}, "on_each_pair's_order": {"agree": 1, "disagree": 0}, "mean_difference": 5.25, "mean_absolute_difference_as_percent_of_the_mean_size": 30.3, "mean_absolute_difference_in_changes_between_members_as_percent_of_their_mean_size": 103.4}, "LDA against r²SCAN+rVV10": {"on_each_member's_sign": {"agree": 2, "disagree": 0}, "on_each_pair's_order": {"agree": 1, "disagree": 0}, "mean_difference": -9.4, "mean_absolute_difference_as_percent_of_the_mean_size": 14.3, "mean_absolute_difference_in_changes_between_members_as_percent_of_their_mean_size": 48.9}}}, {"quantity": "the monoclinic phase's static permittivity normal to the film, with its long axis (when stress-free) along the film's normal and its twofold axis in the film's plane", "methods_and_checks": ["DFT, for one domain at 0 K, from structures that the learned potential PET-MAD proposed. Each functional has its own relaxations. Against measurements, the static permittivity of stress-free cells in r²SCAN+rVV10 had errors of −31 to +145% (8 values) in HfO2 and its alloys and −11 to +27% (6 values) in ZrO2 and its alloys."], "members": [{"member": "n = 0 (Hf16Zr16O64)", "r²SCAN+rVV10": 15.4, "r²SCAN": 15.8, "PBEsol": 16.1, "LDA": 15.2}, {"member": "n = 1 (Hf15Zr15Al2O63)", "r²SCAN+rVV10": 15.5, "r²SCAN": 15.8, "PBEsol": 16.1, "LDA": 15.4}, {"member": "n = 2 (Hf14Zr14Al4O62)", "r²SCAN+rVV10": 15.5, "PBEsol": 16.2}], "agreement": {"margin": 0.2, "all methods": {"on_each_member's_sign": {"agree": 3, "disagree": 0}, "on_each_pair's_order": {"agree": 0, "disagree": 0, "too_close_to_tell": 3}}, "PBEsol against r²SCAN+rVV10": {"on_each_member's_sign": {"agree": 3, "disagree": 0}, "on_each_pair's_order": {"agree": 0, "disagree": 0, "too_close_to_tell": 3}, "mean_difference": 0.667, "mean_absolute_difference_as_percent_of_the_mean_size": 4.3, "mean_absolute_difference_in_changes_between_members_as_percent_of_their_mean_size": null}, "r²SCAN against r²SCAN+rVV10": {"on_each_member's_sign": {"agree": 2, "disagree": 0}, "on_each_pair's_order": {"agree": 0, "disagree": 0, "too_close_to_tell": 1}, "mean_difference": 0.35, "mean_absolute_difference_as_percent_of_the_mean_size": 2.3, "mean_absolute_difference_in_changes_between_members_as_percent_of_their_mean_size": null}, "LDA against r²SCAN+rVV10": {"on_each_member's_sign": {"agree": 2, "disagree": 0}, "on_each_pair's_order": {"agree": 0, "disagree": 0, "too_close_to_tell": 1}, "mean_difference": -0.15, "mean_absolute_difference_as_percent_of_the_mean_size": 1.0, "mean_absolute_difference_in_changes_between_members_as_percent_of_their_mean_size": null}}}]}